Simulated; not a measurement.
{"formula": "RbBeInF4", "space_group": "P2_1/m", "property": "band gap", "method": {"name": "HSE06, without phonons or spin–orbit coupling, but for the values that name the coupling", "program": "dft", "known_error": "In our tests on 31 oxides and halides of Zn, Cd, Ga, In, Ge, Sn or Sb, HSE06's gap was nearly always narrower than the measured one, by 0.55 eV on average."}, "notes": ["HSE06's band edges were sought on its k-mesh, at points where the ground state's bands lie at or near their edges, and where its own levels pointed to a narrower gap. So a place that symmetry doesn't fix is usually taken from those bands, and is only rough.", "Coordinates of k are in the reciprocal axes of the conventional cell."], "structure": {"cell": {"a": 6.757, "b": 5.603, "c": 7.471, "beta": 114.72}, "sites": [["Rb", "2e", 0.2279, 0.25, 0.0223], ["Be", "2e", 0.504, 0.25, 0.7199], ["In", "2e", 0.7955, 0.25, 0.4801], ["F", "2e", 0.4593, 0.25, 0.4978], ["F", "2e", 0.7521, 0.25, 0.8513], ["F", "4f", 0.399, 0.0238, 0.7672]], "relaxed_in": "r²SCAN", "starting_structure": "a calculated one from the Alexandria database"}, "values": {"band_gap_eV": 3.3, "gap_type": "indirect", "valence_top_at": "zone-boundary point k = (0, 0, 0.5)", "conduction_bottom_at": "near k = (0.5, 0.29, −0.5)", "least_direct_gap_eV": 3.49, "least_direct_gap_at": "zone-boundary point k = (0, 0, 0.5)", "band_gap_with_spin_orbit_eV": 3.29}, "ground_state": {"method": "r²SCAN", "program": "dft", "energy_above_hull_meV_per_atom": 35, "band_gap_eV": 2.82, "magnetic_order": "none"}, "notes_on_the_results": {"notes": ["The gap with spin–orbit coupling is HSE06's, less the 0.01 eV that the coupling takes from the gap in r²SCAN on this structure."]}, "run_times": {"this_property": ["HSE06 single point with band energies (14 atoms, 36 k-points, bands at 7 k-points): 22 s on 16 vCPUs (Intel Xeon).", "r²SCAN+SOC single point with band energies (14 atoms, 36 k-points, with a search for the band edges over many further k-points): 7 s on 16 vCPUs (AMD EPYC).", "Together these used 7.7 vCPU-minutes.", "Of these, the runs added for a study of the band edges with spin–orbit coupling (methods run: r²SCAN+SOC) used 1.9 vCPU-minutes.", "A calculation may also rest on runs that weren't added for it."]}}